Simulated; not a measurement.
{"subject": "Diffusion of Ti along the Σ17 (530)[001] symmetric tilt boundary of W (bcc)", "series": ["Solutes and the host's own atoms diffusing along the Σ17 (530)[001] symmetric tilt boundary of W (bcc), in which the moving element changes", "Diffusion of Ti along grain boundaries of W (bcc), in which the boundary changes", "Diffusion of Ti along the Σ17 (530)[001] symmetric tilt boundary of metals, in which the host changes"], "method": "Plane-wave PAW r²SCAN, at a cutoff of 360 eV, with no spin–orbit coupling, zero-point energy, tunnelling or entropy. The periodic cell has 144 sites and one defect, 9.5 Å from its images. Its size is fixed, as are the atoms at its second boundary, 13.3 Å away. The perfect crystal's cell has 128 sites, and meshes that are about as dense. A learned potential proposed the defect's forms and the hops between them, some of several atoms at once, within about 4.5 Å of the boundary. An optimiser of ours then relaxed on r²SCAN's forces the forms that might be lowest, and the forms and saddles of the lowest routes, aiming at 0.03 eV/Å, on 4 k-points and with a Gaussian smearing of 0.25 eV. Those runs had no spin. It passed by those of the host's hops that the potential, corrected by the case's DFT results, put about 0.3 eV or more under their route's top. Hops in which atoms pass from site to site in a ring round the cell were left out. Each relaxed hop was traced from end to end, in steps that move no atom by more than about 1 Å, so a short one may have no points but its ends and its top. No frequencies were calculated. Each energy is a single point on 25 k-points, with a search for lower electronic states, extrapolated from a smearing of 0.15 eV. There the program solves a few k-points and interpolates to the rest, and the search's trials take a coarser mesh. The other methods are such single points on r²SCAN's deciding structures, on 25 k-points, scaled to their own volume of W: PBEsol (330 eV, lengths × 0.9952) and RPBE (330 eV, lengths × 1.0091). Lengths, charges and moments are r²SCAN's. A route is a chain of hops that carries Ti on without end, at least partly along the named direction, and its migration barrier is its highest point over that defect's lowest form. A guest and its vacancy or extra atom travel together, within about half the cell's width, so routes on which they part are left out. Each activation energy counts from the lowest state in its own cell, so where the boundary binds the mover it can have a higher one than the crystal and still carry more. An activation energy adds the cost of forming that defect from the lowest state of Ti in the same cell, with the host's atoms taken from or given to the perfect crystal.", "known_errors": "In random cases without a gap, a second search, twice as hard and on another potential, changed the easiest direction's value by 0.03 eV on average (2% of the mean value), and by over 0.1 eV in 4 of 32, and the other direction's by 0.02 eV on average (1% of the mean value), and by over 0.1 eV in 3 of 32. In tests, mostly of metals' grain boundaries, a new search in a cell of about twice the area changed the easiest direction's value by 0.15 eV on average (8% of the mean value), and by over 0.1 eV in 7 of 12, and the other direction's by 0.13 eV on average (6% of the mean value), and by over 0.1 eV in 3 of 11. One ordered boundary or interface at 0 K isn't a real one, which is more disordered and has many routes.", "lab_check": "This sort missed its lab check, of activation energies in metals. Differences between guests in one metal were off by 0.41 eV, or 148% of their measured size. Differences between metals' self-diffusion were off by 0.50 eV, or 54% of their measured size. Most guests' measurements are of the triple product, which includes segregation, and were compared with the route's top over the guest in the perfect crystal. The median of three of our higher-energy boundaries stood for a polycrystal. Each was taken in its easiest direction, though a real polycrystal needs the harder ones too.", "clean_boundary": {"method": "r²SCAN", "crystal": "bcc", "sigma": 17, "disorientation_deg": 28.07, "energy_J_m2": 2.791, "excess_volume_A": 0.29, "work_of_separation_J_m2": 5.08, "roomiest_hole_radius_A": 2.07, "roomiest_hole_radius_in_the_bulk_A": 1.77, "repeat_in_coincidence_cells": 1, "found_by": "A search of 1,990 trials on interatomic potentials, ranked by the learned PET-MAD, varied the grains' slide, the boundary's number of atoms and its repeat, at the crystal's composition. r²SCAN relaxed the lowest candidates, and this is the lowest of those that ended soundly, or the simplest that ties with it. Another form lies within 3% of its energy."}, "doubts": ["Some of these results are doubtful; see the notes after them."], "in_the_perfect_crystal": [{"defect": "Ti on a site", "searched": {"PET-MAD": {"starts": 5, "forms": 1}, "r²SCAN": {"forms": 1}}, "forms": [{"form": "A", "Ti": {"neighbours_A": {"W": [2.75, 2.75, 2.75, 2.75, 2.75, 2.75, 2.75, 2.75, 3.16, 3.16, 3.16, 3.16, 3.16, 3.16]}, "next_atom_beyond_those_A": 4.48, "Voronoi_volume_A3": 16.0, "from_the_nearest_W_site_A": 0.0, "Bader_charge_e": 1.28}, "over_the_lowest_form_eV": {"r²SCAN": 0.0}}], "lowest_form_over_the_lowest_state_of_Ti_here_eV": {"r²SCAN": 0.0, "PBEsol": 0.0, "RPBE": 0.0}}, {"defect": "Ti in place of W, with one W vacancy", "searched": {"PET-MAD": {"starts": 25, "forms": 5, "paths": 15}, "r²SCAN": {"forms": 4, "paths": 2, "further_tops_looked_at": 1}}, "forms": [{"form": "A", "Ti": {"neighbours_A": {"W": [2.75, 2.75, 2.75, 2.75, 2.75, 2.75, 2.76, 2.77, 3.16, 3.16, 3.16, 3.16, 3.16, 3.17]}, "next_atom_beyond_those_A": 4.48, "Voronoi_volume_A3": 16.0, "from_the_nearest_W_site_A": 0.0, "Bader_charge_e": 1.28}, "emptiest_W_site_before_it_was_emptied": {"neighbours_A": {"W": [2.74, 2.74, 2.74, 2.74, 2.74, 2.74, 2.74, 2.74, 3.17, 3.17, 3.17, 3.17, 3.17, 3.17]}, "next_atom_beyond_those_A": 4.48, "Voronoi_volume_A3": 15.9}, "nearest_atom_to_that_site_now_A": 2.71, "Ti_to_that_A": 5.25, "over_the_lowest_form_eV": {"r²SCAN": 0.0}}, {"form": "B", "Ti": {"neighbours_A": {"W": [2.75, 2.75, 2.75, 2.75, 2.76, 2.76, 2.76, 2.76, 3.15, 3.15, 3.15, 3.15, 3.16, 3.17]}, "next_atom_beyond_those_A": 4.47, "Voronoi_volume_A3": 16.0, "from_the_nearest_W_site_A": 0.01, "Bader_charge_e": 1.28}, "emptiest_W_site_before_it_was_emptied": {"neighbours_A": {"W": [2.74, 2.74, 2.74, 2.74, 2.74, 2.74, 2.74, 2.74, 3.17, 3.17, 3.17, 3.17, 3.17, 3.17]}, "next_atom_beyond_those_A": 4.48, "Voronoi_volume_A3": 15.9}, "nearest_atom_to_that_site_now_A": 2.71, "Ti_to_that_A": 4.47, "over_the_lowest_form_eV": {"r²SCAN": 0.03}}, {"form": "C", "Ti": {"neighbours_A": {"W": [2.75, 2.75, 2.75, 2.75, 2.75, 2.75, 2.75, 2.79, 3.16, 3.16, 3.16, 3.16, 3.16, 3.16]}, "next_atom_beyond_those_A": 4.48, "Voronoi_volume_A3": 16.0, "from_the_nearest_W_site_A": 0.0, "Bader_charge_e": 1.27}, "emptiest_W_site_before_it_was_emptied": {"neighbours_A": {"W": [2.74, 2.74, 2.74, 2.74, 2.74, 2.74, 2.74, 2.74, 3.17, 3.17, 3.17, 3.17, 3.17, 3.17]}, "next_atom_beyond_those_A": 4.48, "Voronoi_volume_A3": 15.9}, "nearest_atom_to_that_site_now_A": 2.7, "Ti_to_that_A": 5.49, "over_the_lowest_form_eV": {"r²SCAN": 0.1}}, {"form": "D", "Ti": {"neighbours_A": {"W": [2.73, 2.73, 2.73, 2.77, 2.77, 2.78, 2.84, 3.09, 3.09, 3.09, 3.21, 3.21, 3.21]}, "next_atom_beyond_those_A": 4.37, "Voronoi_volume_A3": 17.8, "from_the_nearest_W_site_A": 0.1, "Bader_charge_e": 1.3}, "emptiest_W_site_before_it_was_emptied": {"neighbours_A": {"W": [2.74, 2.74, 2.74, 2.74, 2.74, 2.74, 2.74, 2.74, 3.17, 3.17, 3.17, 3.17, 3.17, 3.17]}, "next_atom_beyond_those_A": 4.48, "Voronoi_volume_A3": 15.9}, "nearest_atom_to_that_site_now_A": 2.64, "Ti_to_that_A": 2.64, "over_the_lowest_form_eV": {"r²SCAN": 0.11}}], "lowest_form_over_the_lowest_state_of_Ti_here_eV": {"r²SCAN": 3.6, "PBEsol": 3.44, "RPBE": 3.23}, "main_hops": [{"hop": 1, "between_forms": ["D", "D"], "atoms_that_move_A": [["Ti", 2.54]], "Ti_at_the_top": {"neighbours_A": {"W": [2.69, 2.69, 2.69, 2.69, 2.69, 2.69]}, "next_atom_beyond_those_A": 3.4, "Voronoi_volume_A3": 19.8, "Bader_charge_e": 1.25}, "top_over_its_two_ends_eV": {"r²SCAN": [1.26, 1.26]}, "top_over_the_lowest_form_eV": {"r²SCAN": 1.38}}, {"hop": 2, "between_forms": ["D", "B"], "atoms_that_move_A": [["W", 2.67]], "W_at_the_top": {"neighbours_A": {"W": [2.67, 2.67, 2.67, 2.69, 2.7, 2.7]}, "next_atom_beyond_those_A": 3.26, "Voronoi_volume_A3": 19.5, "Bader_charge_e": 0.07}, "top_over_its_two_ends_eV": {"r²SCAN": [1.85, 1.94]}, "top_over_the_lowest_form_eV": {"r²SCAN": 1.97}}], "lowest_route_in_any_direction": {"hops_in_a_repeat": 7, "repeat_A": 2.74, "highest_hop": 2, "migration_barrier_eV": {"r²SCAN": 1.97, "PBEsol": 1.85, "RPBE": 1.75}}}, {"defect": "Ti as an interstitial, or on a site beside an interstitial W atom", "not_calculated": "The learned potential put this defect's forms, and any routes that it found, over 1 eV above another's."}], "at_the_boundary": [{"defect": "Ti on a site", "searched": {"PET-MAD": {"starts": 24, "forms": 8}, "r²SCAN": {"forms": 3}}, "forms": [{"form": "A", "Ti": {"height_A": 0.62, "neighbours_A": {"W": [2.7, 2.77, 2.83, 2.84, 2.88, 2.89, 3.12, 3.13, 3.15, 3.21, 3.29, 3.34, 3.39]}, "next_atom_beyond_those_A": 3.48, "Voronoi_volume_A3": 18.5, "from_the_nearest_W_site_A": 0.16, "Bader_charge_e": 1.29}, "over_the_lowest_form_eV": {"r²SCAN": 0.0}}, {"form": "B", "Ti": {"height_A": 1.88, "neighbours_A": {"W": [2.68, 2.75, 2.77, 2.82, 2.91, 2.91, 2.96, 2.98, 3.12, 3.2, 3.23, 3.3, 3.3, 3.4]}, "next_atom_beyond_those_A": 3.88, "Voronoi_volume_A3": 17.9, "from_the_nearest_W_site_A": 0.11, "Bader_charge_e": 1.29}, "over_the_lowest_form_eV": {"r²SCAN": 0.06}}], "lowest_form_over_the_lowest_state_of_Ti_here_eV": {"r²SCAN": 0.0, "PBEsol": 0.0, "RPBE": 0.0}}, {"defect": "Ti in place of W, with one W vacancy", "searched": {"PET-MAD": {"starts": 282, "forms": 283, "paths": 1019}, "r²SCAN": {"forms": 37, "paths": 10, "further_tops_looked_at": 55}}, "forms": [{"form": "A", "Ti": {"height_A": 1.11, "neighbours_A": {"W": [2.73, 2.77, 2.82, 2.89, 2.92, 2.98, 3.01, 3.04, 3.1, 3.3, 3.4, 3.43]}, "next_atom_beyond_those_A": 3.64, "Voronoi_volume_A3": 20.0, "from_the_nearest_W_site_A": 0.57, "Bader_charge_e": 1.3}, "emptiest_W_site_before_it_was_emptied": {"height_A": 0.55, "neighbours_A": {"W": [2.49, 2.55, 2.72, 2.77, 2.8, 2.82, 2.91, 2.97, 3.12, 3.17, 3.17, 3.26]}, "next_atom_beyond_those_A": 3.64, "Voronoi_volume_A3": 16.5}, "nearest_atom_to_that_site_now_A": 1.92, "Ti_to_that_A": 1.92, "over_the_lowest_form_eV": {"r²SCAN": 0.0}}, {"form": "B", "Ti": {"height_A": 0.63, "neighbours_A": {"W": [2.7, 2.81, 2.87, 2.89, 2.9, 2.96, 3.06, 3.13, 3.19, 3.22, 3.4, 3.4, 3.42, 3.44]}, "next_atom_beyond_those_A": 3.62, "Voronoi_volume_A3": 19.4, "from_the_nearest_W_site_A": 0.2, "Bader_charge_e": 1.27}, "emptiest_W_site_before_it_was_emptied": {"height_A": 0.55, "neighbours_A": {"W": [2.49, 2.55, 2.72, 2.77, 2.8, 2.82, 2.91, 2.97, 3.12, 3.17, 3.17, 3.26]}, "next_atom_beyond_those_A": 3.64, "Voronoi_volume_A3": 16.5}, "nearest_atom_to_that_site_now_A": 2.12, "Ti_to_that_A": 2.66, "over_the_lowest_form_eV": {"r²SCAN": 0.18}}, {"form": "C", "Ti": {"height_A": 0.53, "neighbours_A": {"W": [2.46, 2.54, 2.72, 2.78, 2.81, 2.82, 2.88, 2.99, 3.08]}, "next_atom_beyond_those_A": 3.16, "Voronoi_volume_A3": 16.3, "from_the_nearest_W_site_A": 0.02, "Bader_charge_e": 1.18}, "emptiest_W_site_before_it_was_emptied": {"height_A": 0.55, "neighbours_A": {"W": [2.49, 2.55, 2.72, 2.77, 2.8, 2.82, 2.91, 2.97, 3.12, 3.17, 3.17, 3.26]}, "next_atom_beyond_those_A": 3.64, "Voronoi_volume_A3": 16.5}, "nearest_atom_to_that_site_now_A": 2.14, "Ti_to_that_A": 5.3, "over_the_lowest_form_eV": {"r²SCAN": 0.35}}, {"form": "D", "Ti": {"height_A": 0.49, "neighbours_A": {"W": [2.49, 2.52]}, "next_atom_beyond_those_A": 2.8, "Voronoi_volume_A3": 19.3, "from_the_nearest_W_site_A": 0.23, "Bader_charge_e": 1.17}, "emptiest_W_site_before_it_was_emptied": {"height_A": 0.75, "neighbours_A": {"W": [2.7, 2.72, 2.77, 2.77, 2.82, 2.94, 2.98, 3.12, 3.17, 3.17, 3.27, 3.37]}, "next_atom_beyond_those_A": 3.4, "Voronoi_volume_A3": 18.0}, "nearest_atom_to_that_site_now_A": 2.6, "Ti_to_that_A": 2.6, "over_the_lowest_form_eV": {"r²SCAN": 1.74}}], "lowest_form_over_the_lowest_state_of_Ti_here_eV": {"r²SCAN": 1.29, "PBEsol": 1.3, "RPBE": 1.19}, "main_hops": [{"hop": 1, "between_forms": ["one that isn't listed", "one that isn't listed"], "atoms_that_move_A": [["W", 2.38], ["W", 2.37]], "W_at_the_top": {"height_A": 2.39, "neighbours_A": {"W": [2.6, 2.64, 2.67, 2.71, 2.72], "Ti": [2.74]}, "next_atom_beyond_those_A": 3.05, "Voronoi_volume_A3": 17.7, "Bader_charge_e": -0.15}, "top_over_the_lowest_form_eV": {"r²SCAN": 2.06}}, {"hop": 2, "between_forms": ["D", "B"], "atoms_that_move_A": [["Ti", 2.44]], "Ti_at_the_top": {"height_A": 0.26, "neighbours_A": {"W": [2.54, 2.63, 2.63, 2.68]}, "next_atom_beyond_those_A": 3.05, "Voronoi_volume_A3": 21.2, "Bader_charge_e": 1.16}, "top_over_its_two_ends_eV": {"r²SCAN": [0.32, 1.87]}, "top_over_the_lowest_form_eV": {"r²SCAN": 2.06}}, {"hop": 3, "between_forms": ["one that isn't listed", "one that isn't listed"], "atoms_that_move_A": [["W", 2.76]], "W_at_the_top": {"height_A": 0.53, "neighbours_A": {"W": [2.54, 2.6, 2.83, 2.91, 2.92, 2.95, 3.17], "Ti": [2.71]}, "next_atom_beyond_those_A": 3.22, "Voronoi_volume_A3": 19.9, "Bader_charge_e": -0.15}, "top_over_the_lowest_form_eV": {"r²SCAN": 2.07}}, {"hop": 4, "between_forms": ["D", "C"], "atoms_that_move_A": [["W", 2.65]], "W_at_the_top": {"height_A": 0.63, "neighbours_A": {"W": [2.54, 2.65, 2.69, 2.74, 2.77, 2.89, 3.03]}, "next_atom_beyond_those_A": 3.31, "Voronoi_volume_A3": 20.0, "Bader_charge_e": 0.01}, "top_over_its_two_ends_eV": {"r²SCAN": [0.35, 1.74]}, "top_over_the_lowest_form_eV": {"r²SCAN": 2.09}}], "lowest_route_along_[001]": {"hops_in_a_repeat": 24, "repeat_A": {"[001]": 4.75, "[3-50]": 9.24}, "highest_hop": 4, "migration_barrier_eV": {"r²SCAN": 2.09, "PBEsol": 2.08, "RPBE": 1.98}}, "lowest_route_along_[3-50]": {"hops_in_a_repeat": 24, "repeat_A": {"[001]": 4.75, "[3-50]": 9.24}, "highest_hop": 4, "migration_barrier_eV": {"r²SCAN": 2.09, "PBEsol": 2.08, "RPBE": 1.98}}}, {"defect": "Ti as an interstitial, or on a site beside an interstitial W atom", "searched": {"PET-MAD": {"starts": 203, "forms": 36, "paths": 636}, "r²SCAN": {"forms": 17, "paths": 8, "further_tops_looked_at": 6}}, "forms": [{"form": "A", "Ti": {"height_A": 0.42, "neighbours_A": {"W": [2.63, 2.68, 2.72, 2.72, 2.82, 2.92, 3.0, 3.05, 3.07, 3.25, 3.25]}, "next_atom_beyond_those_A": 3.52, "Voronoi_volume_A3": 17.9, "from_the_nearest_W_site_A": 0.49, "Bader_charge_e": 1.28}, "W_atom_farthest_off_a_site": {"height_A": 0.31, "neighbours_A": {"W": [2.36, 2.42, 2.69, 2.72, 2.72, 2.81, 2.85, 2.98, 3.0], "Ti": [2.63]}, "next_atom_beyond_those_A": 3.5, "Voronoi_volume_A3": 14.8, "from_the_nearest_W_site_A": 1.47}, "Ti_to_that_A": 2.63, "host_atoms_well_off_their_sites": 2, "over_the_lowest_form_eV": {"r²SCAN": 0.0}}, {"form": "B", "Ti": {"height_A": 0.26, "neighbours_A": {"W": [2.29, 2.39, 2.64, 2.67, 2.7, 2.79, 2.81, 2.82, 2.99, 3.03]}, "next_atom_beyond_those_A": 3.44, "Voronoi_volume_A3": 14.7, "from_the_nearest_W_site_A": 1.48, "Bader_charge_e": 0.97}, "host_atoms_well_off_their_sites": 1, "over_the_lowest_form_eV": {"r²SCAN": 0.08}}, {"form": "C", "Ti": {"height_A": 1.31, "neighbours_A": {"W": [2.29, 2.41]}, "next_atom_beyond_those_A": 2.67, "Voronoi_volume_A3": 15.0, "from_the_nearest_W_site_A": 0.9, "Bader_charge_e": 1.01}, "W_atom_farthest_off_a_site": {"height_A": 0.23, "neighbours_A": {"Ti": [2.29], "W": [2.43, 2.65, 2.66, 2.74, 2.74, 2.85, 2.86, 2.99, 3.05]}, "next_atom_beyond_those_A": 3.42, "Voronoi_volume_A3": 14.8, "from_the_nearest_W_site_A": 1.4}, "Ti_to_that_A": 2.29, "host_atoms_well_off_their_sites": 1, "over_the_lowest_form_eV": {"r²SCAN": 0.09}}, {"form": "D", "Ti": {"height_A": 1.99, "neighbours_A": {"W": [2.7, 2.71, 2.77, 2.78, 2.79, 2.87, 2.9, 3.01, 3.13, 3.23, 3.25, 3.34, 3.34]}, "next_atom_beyond_those_A": 3.41, "Voronoi_volume_A3": 17.7, "from_the_nearest_W_site_A": 0.1, "Bader_charge_e": 1.28}, "W_atom_farthest_off_a_site": {"height_A": 0.25, "neighbours_A": {"W": [2.36, 2.43, 2.61, 2.67, 2.68, 2.82, 2.84, 3.02, 3.05], "Ti": [2.78]}, "next_atom_beyond_those_A": 3.44, "Voronoi_volume_A3": 14.9, "from_the_nearest_W_site_A": 1.5}, "Ti_to_that_A": 2.78, "host_atoms_well_off_their_sites": 2, "over_the_lowest_form_eV": {"r²SCAN": 0.14}}, {"form": "E", "Ti": {"height_A": 1.65, "neighbours_A": {"W": [2.47, 2.64, 2.67, 2.7, 2.75, 2.78, 3.03, 3.08, 3.12, 3.14, 3.15, 3.15, 3.16]}, "next_atom_beyond_those_A": 3.93, "Voronoi_volume_A3": 16.0, "from_the_nearest_W_site_A": 0.14, "Bader_charge_e": 1.2}, "W_atom_farthest_off_a_site": {"height_A": 0.28, "neighbours_A": {"W": [2.37, 2.42, 2.63, 2.67, 2.7, 2.76, 2.85, 2.85, 2.99, 3.0]}, "next_atom_beyond_those_A": 3.46, "Voronoi_volume_A3": 14.9, "from_the_nearest_W_site_A": 1.5}, "Ti_to_that_A": 3.93, "host_atoms_well_off_their_sites": 2, "over_the_lowest_form_eV": {"r²SCAN": 0.18}}, {"form": "F", "Ti": {"height_A": 0.79, "neighbours_A": {"W": [2.31, 2.38, 2.62, 2.67, 2.73, 2.76, 2.78, 2.8, 2.95, 3.02]}, "next_atom_beyond_those_A": 3.5, "Voronoi_volume_A3": 14.5, "from_the_nearest_W_site_A": 1.74, "Bader_charge_e": 0.95}, "over_the_lowest_form_eV": {"r²SCAN": 0.61}}], "lowest_form_over_the_lowest_state_of_Ti_here_eV": {"r²SCAN": 1.65, "PBEsol": 1.67, "RPBE": 1.56}, "main_hops": [{"hop": 1, "between_forms": ["F", "D"], "atoms_that_move_A": [["W", 2.74], ["Ti", 1.83], ["W", 0.95], ["W", 0.83]], "Ti_at_the_top": {"height_A": 1.0, "neighbours_A": {"W": [2.4, 2.49, 2.6, 2.66, 2.78, 2.81, 2.81, 2.88, 2.94]}, "next_atom_beyond_those_A": 3.24, "Voronoi_volume_A3": 15.7, "Bader_charge_e": 1.06}, "top_over_its_two_ends_eV": {"r²SCAN": [1.08, 1.55]}, "top_over_the_lowest_form_eV": {"r²SCAN": 1.69}}, {"hop": 2, "between_forms": ["C", "E"], "atoms_that_move_A": [["Ti", 2.43], ["W", 2.42], ["W", 1.94], ["W", 1.46]], "Ti_at_the_top": {"height_A": 1.67, "neighbours_A": {"W": [2.42, 2.49, 2.61, 2.62, 2.65, 2.74, 2.87, 2.9]}, "next_atom_beyond_those_A": 3.14, "Voronoi_volume_A3": 15.7, "Bader_charge_e": 1.03}, "top_over_its_two_ends_eV": {"r²SCAN": [2.19, 2.1]}, "top_over_the_lowest_form_eV": {"r²SCAN": 2.28}}], "lowest_route_along_[001]": {"hops_in_a_repeat": 3, "repeat_A": {"[001]": 3.17, "[3-50]": 0.0}, "highest_hop": 1, "migration_barrier_eV": {"r²SCAN": 1.69, "PBEsol": 1.52, "RPBE": 1.56}}, "lowest_route_along_[3-50]": {"hops_in_a_repeat": 20, "repeat_A": {"[001]": 1.58, "[3-50]": 9.24}, "highest_hop": 2, "migration_barrier_eV": {"r²SCAN": 2.28, "PBEsol": 2.09, "RPBE": 2.06}}}], "result": {"in the perfect crystal": {"carried_in_r²SCAN_by": "Ti in place of W, with one W vacancy", "activation_energy_eV": {"r²SCAN": 5.57, "PBEsol": 5.29, "RPBE": 4.98}}, "along [001]": {"carried_in_r²SCAN_by": "Ti as an interstitial, or on a site beside an interstitial W atom", "activation_energy_eV": {"r²SCAN": 3.34, "PBEsol": 3.19, "RPBE": 3.13}}, "along [3-50]": {"carried_in_r²SCAN_by": "Ti in place of W, with one W vacancy", "activation_energy_eV": {"r²SCAN": 3.38, "PBEsol": 3.38, "RPBE": 3.17}}, "segregation_energy_eV_negative_if_bound": {"r²SCAN": -0.01, "PBEsol": 0.09, "RPBE": 0.01}, "easiest_top_over_the_lowest_state_in_the_perfect_crystal_eV": {"r²SCAN": 3.33, "PBEsol": 3.28, "RPBE": 3.13}, "easiest_direction_less_the_perfect_crystal_eV": {"r²SCAN": -2.23, "PBEsol": -2.1, "RPBE": -1.85}, "agreement": "The methods agree on the sign. In r²SCAN, PBEsol and RPBE the activation energy is lower along the boundary. They span 0.38 eV, or 17% of the largest.", "with_the_segregation_energy_counted": {"about": "That difference plus the segregation energy is the change in the activation energy of the flux of Ti, while it's dilute and in equilibrium with the perfect crystal. A strongly bound one soon fills its sites, and then gains less.", "easiest_direction_less_the_perfect_crystal_eV": {"r²SCAN": -2.24, "PBEsol": -2.01, "RPBE": -1.84}, "agreement": "The methods agree on the sign. In r²SCAN, PBEsol and RPBE that flux has a lower activation energy along the boundary. They span 0.40 eV, or 18% of the largest."}, "log10_rates": {"about": "The common logarithm of (kT/h) exp(−E/kT), per second, with that activation energy as E. The prefactor is assumed, and entropies and correlation are left out, so it may be off by a few powers of ten.", "at_100_C": {"easiest direction": {"r²SCAN": -32.2, "PBEsol": -30.2, "RPBE": -29.4, "spread": 2.8}, "perfect crystal": {"r²SCAN": -62.3, "PBEsol": -58.6, "RPBE": -54.4, "spread": 7.9}}, "at_400_C": {"easiest direction": {"r²SCAN": -11.9, "PBEsol": -10.7, "RPBE": -10.3, "spread": 1.6}, "perfect crystal": {"r²SCAN": -28.6, "PBEsol": -26.5, "RPBE": -24.1, "spread": 4.5}}}}, "structures": {"of": "Ti as an interstitial, or on a site beside an interstitial W atom, at the boundary, relaxed in r²SCAN", "cell_A": [[9.507, 0.0, 0.0], [4.7535, 9.2391, 0.0], [0.0, 0.0, 26.6667]], "boundary_at_z_A": 13.33, "symbols": "W W W W W W W W W W W W W W W W W W W W W W W W W W W W W W W W W W W W W W W W W W W W W W W W W W W W W W W W W W W W W W W W W W W W W W W W W W W W W W W W W W W W W W W W W W W W W W W W W W W W W W W W W W W W W W W W W W W W W W W W W W W W W W W W W W W W W W W W W W W W W W W W Ti", "lowest_form_A": [[2.26, 0.27, 0.55], [0.64, 2.5, 0.75], [1.83, 4.76, 1.62], [0.3, 6.93, 1.96], [2.68, 2.31, 24.7], [1.04, 0.14, 25.05], [1.43, 7.12, 25.92], [-0.11, 4.89, 26.12], [5.43, 0.27, 0.55], [3.81, 2.5, 0.75], [5.0, 4.76, 1.62], [3.47, 6.93, 1.96], [5.85, 2.31, 24.7], [4.21, 0.14, 25.05], [4.6, 7.12, 25.92], [3.06, 4.89, 26.12], [8.6, 0.27, 0.55], [6.98, 2.5, 0.75], [8.17, 4.76, 1.62], [6.64, 6.93, 1.96], [9.02, 2.31, 24.7], [7.38, 0.14, 25.05], [7.77, 7.12, 25.92], [6.23, 4.89, 26.12], [-1.13, 9.09, 2.64], [2.01, 2.06, 3.08], [0.34, 4.2, 3.68], [1.92, 6.41, 4.19], [0.37, 8.57, 4.75], [0.36, 1.52, 5.27], [1.93, 3.68, 5.83], [0.34, 5.86, 6.35], [-1.24, 8.04, 6.9], [1.92, 0.98, 7.43], [0.32, 3.15, 7.99], [1.89, 5.32, 8.51], [0.34, 7.49, 9.07], [0.34, 0.47, 9.57], [1.85, 2.61, 10.18], [0.25, 4.8, 10.67], [-1.22, 6.97, 11.25], [0.44, 9.12, 11.69], [0.13, 2.12, 12.51], [1.68, 4.37, 12.79], [-0.71, 9.13, 13.93], [1.1, 6.72, 14.16], [-0.13, 4.38, 14.96], [1.37, 2.23, 15.31], [2.77, 0.1, 16.1], [-0.27, 7.18, 16.69], [1.3, 4.98, 17.08], [-0.31, 2.8, 17.58], [1.22, 0.65, 18.16], [1.27, 7.72, 18.73], [-0.33, 5.54, 19.26], [1.24, 3.37, 19.75], [2.8, 1.21, 20.32], [-0.36, 8.27, 20.86], [1.24, 6.1, 21.4], [-0.36, 3.92, 21.92], [1.19, 1.77, 22.46], [1.18, 8.8, 22.99], [-0.32, 6.66, 23.59], [1.28, 4.46, 24.03], [2.04, 9.09, 2.64], [5.18, 2.06, 3.08], [3.51, 4.2, 3.68], [5.09, 6.41, 4.19], [3.54, 8.58, 4.75], [3.53, 1.52, 5.27], [5.1, 3.68, 5.82], [3.5, 5.86, 6.33], [1.92, 8.04, 6.9], [5.09, 0.98, 7.43], [3.49, 3.15, 7.99], [5.06, 5.31, 8.48], [3.47, 7.5, 9.0], [3.52, 0.46, 9.58], [5.03, 2.6, 10.18], [3.4, 4.79, 10.66], [1.94, 6.97, 11.3], [3.59, 9.16, 11.66], [3.29, 2.1, 12.44], [4.81, 4.26, 12.79], [2.46, 9.08, 13.89], [7.96, 6.72, 14.66], [2.97, 4.38, 14.96], [4.53, 2.27, 15.34], [5.93, 0.12, 16.06], [2.78, 7.15, 16.48], [4.45, 5.01, 17.04], [2.86, 2.8, 17.6], [4.41, 0.66, 18.18], [4.41, 7.7, 18.67], [2.84, 5.54, 19.23], [4.42, 3.38, 19.74], [5.98, 1.21, 20.32], [2.82, 8.27, 20.84], [4.4, 6.1, 21.4], [2.81, 3.93, 21.92], [4.36, 1.77, 22.46], [4.35, 8.8, 22.99], [2.85, 6.66, 23.59], [4.45, 4.46, 24.03], [5.21, 9.09, 2.64], [8.35, 2.06, 3.08], [6.68, 4.2, 3.68], [8.26, 6.41, 4.19], [6.71, 8.57, 4.75], [6.7, 1.52, 5.27], [8.27, 3.68, 5.83], [6.68, 5.86, 6.34], [5.1, 8.04, 6.89], [8.26, 0.99, 7.43], [6.66, 3.15, 7.99], [8.23, 5.32, 8.52], [6.68, 7.5, 9.02], [6.67, 0.47, 9.59], [8.2, 2.61, 10.19], [6.58, 4.79, 10.63], [4.97, 6.98, 11.03], [6.76, 9.14, 11.64], [6.46, 2.15, 12.51], [8.01, 4.34, 12.78], [5.72, 9.01, 13.92], [6.27, 6.53, 13.03], [6.18, 4.44, 14.96], [7.69, 2.28, 15.33], [9.07, 0.08, 16.02], [5.97, 7.15, 16.46], [7.63, 4.99, 17.1], [6.03, 2.82, 17.59], [7.58, 0.66, 18.15], [7.56, 7.71, 18.72], [6.0, 5.55, 19.22], [7.58, 3.37, 19.76], [9.14, 1.21, 20.32], [5.97, 8.26, 20.84], [7.57, 6.1, 21.4], [5.98, 3.93, 21.91], [7.53, 1.77, 22.47], [7.52, 8.8, 22.99], [6.01, 6.66, 23.59], [7.62, 4.46, 24.03], [3.75, 6.69, 13.76]], "top_of_the_easiest_route_A": [[2.26, 0.27, 0.55], [0.64, 2.5, 0.75], [1.83, 4.76, 1.62], [0.3, 6.93, 1.96], [2.68, 2.31, 24.7], [1.04, 0.14, 25.05], [1.43, 7.12, 25.92], [-0.11, 4.89, 26.12], [5.43, 0.27, 0.55], [3.81, 2.5, 0.75], [5.0, 4.76, 1.62], [3.47, 6.93, 1.96], [5.85, 2.31, 24.7], [4.21, 0.14, 25.05], [4.6, 7.12, 25.92], [3.06, 4.89, 26.12], [8.6, 0.27, 0.55], [6.98, 2.5, 0.75], [8.17, 4.76, 1.62], [6.64, 6.93, 1.96], [9.02, 2.31, 24.7], [7.38, 0.14, 25.05], [7.77, 7.12, 25.92], [6.23, 4.89, 26.12], [-1.14, 9.06, 2.64], [2.0, 2.02, 3.08], [0.33, 4.16, 3.68], [1.91, 6.34, 4.2], [0.35, 8.49, 4.76], [0.34, 1.43, 5.26], [1.9, 3.59, 5.84], [0.31, 5.76, 6.37], [-1.27, 7.9, 6.92], [1.9, 0.85, 7.41], [0.28, 3.01, 7.98], [1.85, 5.18, 8.54], [0.32, 7.28, 9.19], [0.32, 0.3, 9.47], [1.78, 2.4, 10.22], [0.18, 4.55, 10.64], [0.52, 9.17, 11.62], [-0.07, 2.04, 13.09], [1.55, 4.29, 12.8], [-0.43, 9.03, 13.92], [1.33, 6.84, 14.46], [-0.19, 4.66, 14.94], [1.35, 2.46, 15.39], [2.85, 0.32, 16.0], [-0.28, 7.35, 16.6], [1.31, 5.15, 17.1], [-0.29, 2.97, 17.59], [1.27, 0.8, 18.14], [1.28, 7.86, 18.7], [-0.31, 5.67, 19.25], [1.27, 3.49, 19.76], [2.83, 1.32, 20.31], [-0.34, 8.37, 20.84], [1.25, 6.19, 21.4], [-0.34, 4.0, 21.92], [1.2, 1.83, 22.47], [1.19, 8.86, 22.98], [-0.31, 6.71, 23.59], [1.29, 4.5, 24.03], [2.03, 9.06, 2.64], [5.17, 2.02, 3.08], [3.5, 4.15, 3.67], [5.08, 6.34, 4.2], [3.52, 8.49, 4.75], [3.51, 1.43, 5.26], [5.07, 3.59, 5.83], [3.48, 5.75, 6.34], [1.88, 7.91, 6.9], [5.07, 0.86, 7.42], [3.45, 3.0, 7.98], [5.0, 5.18, 8.51], [3.43, 7.35, 8.99], [3.53, 0.26, 9.49], [4.94, 2.41, 10.24], [3.32, 4.52, 10.64], [2.22, 6.84, 11.57], [3.69, 9.25, 11.6], [3.08, 2.04, 13.11], [4.73, 4.39, 12.78], [2.74, 9.01, 13.89], [4.44, 6.82, 14.26], [2.98, 4.67, 14.93], [4.53, 2.48, 15.37], [6.03, 0.33, 15.99], [2.88, 7.34, 16.53], [4.48, 5.16, 17.07], [2.88, 2.98, 17.59], [4.44, 0.81, 18.14], [4.44, 7.86, 18.69], [2.86, 5.67, 19.24], [4.43, 3.49, 19.76], [6.0, 1.32, 20.31], [2.83, 8.37, 20.84], [4.42, 6.19, 21.4], [2.83, 4.0, 21.92], [4.37, 1.83, 22.47], [4.36, 8.86, 22.98], [2.86, 6.71, 23.59], [4.46, 4.5, 24.03], [5.2, 9.06, 2.64], [8.34, 2.02, 3.08], [6.67, 4.15, 3.68], [8.25, 6.34, 4.21], [6.69, 8.49, 4.76], [6.68, 1.43, 5.26], [8.24, 3.59, 5.84], [6.65, 5.76, 6.36], [5.08, 7.91, 6.89], [8.22, 0.86, 7.4], [6.61, 3.01, 7.98], [8.18, 5.19, 8.55], [6.63, 7.33, 9.11], [6.68, 0.3, 9.52], [8.12, 2.44, 10.2], [6.43, 4.53, 10.63], [4.78, 6.86, 11.13], [6.84, 9.26, 11.54], [6.25, 2.05, 13.04], [7.89, 4.23, 12.8], [5.93, 9.0, 13.87], [7.68, 6.83, 14.57], [6.15, 4.67, 14.93], [7.69, 2.46, 15.39], [9.2, 0.3, 15.97], [6.02, 7.34, 16.55], [7.65, 5.14, 17.11], [6.05, 2.98, 17.59], [7.61, 0.8, 18.14], [7.6, 7.86, 18.7], [6.02, 5.68, 19.24], [7.6, 3.48, 19.76], [9.17, 1.32, 20.31], [5.99, 8.37, 20.84], [7.59, 6.19, 21.4], [6.0, 4.0, 21.92], [7.54, 1.83, 22.47], [7.53, 8.86, 22.98], [6.03, 6.71, 23.59], [7.63, 4.5, 24.03], [-2.52, 6.71, 12.11], [-0.14, 6.57, 12.33]]}, "notes_on_the_results": {"doubts": ["For Ti as an interstitial, or on a site beside an interstitial W atom, at the boundary: its highest hop along [3-50] moves 4 atoms at once, by 8.2 Å in all, in a cell only 9.5 Å wide, so its barrier may depend on that width."]}, "run_times": ["search for forms and paths on the learned potential PET-MAD, 19 runs (127 to 145 atoms): 1 to 1,640 s each on 8 vCPUs (AMD EPYC, AMD EPYC 9755, AMD EPYC 9845, Intel Xeon).", "search for forms and paths on the learned potential PET-MAD, 2 runs (143 to 145 atoms): 3,801 to 3,843 s each on 16 vCPUs (AMD EPYC 9755, Intel Xeon 6975P-C).", "force constants on the learned potential PET-MAD, from which DFT's optimiser starts, 21 runs (143 to 145 atoms): 40 to 298 s each on 8 vCPUs (AMD EPYC 9755).", "r²SCAN relaxations of forms, paths and saddles in the DFT code, 24 runs (143 to 145 atoms): 10 to 238 s each on one H100.", "r²SCAN single point, with a search for lower electronic states, in the DFT code, 19 runs (128 to 145 atoms): 41 to 54 s each on one H100.", "PBEsol stresses of the perfect crystal, for its lattice, in the DFT code (1 atoms): 4 s on 16 vCPUs (AMD EPYC).", "PBEsol single point, with a search for lower electronic states, in the DFT code, 8 runs (143 to 145 atoms): 25 to 46 s each on one H100.", "RPBE stresses of the perfect crystal, for its lattice, in the DFT code (1 atoms): 5 s on 16 vCPUs (AMD EPYC).", "RPBE single point, with a search for lower electronic states, in the DFT code, 8 runs (143 to 145 atoms): 22 to 26 s each on one H100.", "r²SCAN single point, with a search for lower electronic states, in the DFT code (144 atoms): 48 s on one H200.", "PBEsol single point, with a search for lower electronic states, in the DFT code, 2 runs (128 to 144 atoms): 88 to 591 s each on 16 vCPUs (AMD EPYC, Intel Xeon).", "RPBE single point, with a search for lower electronic states, in the DFT code, 2 runs (128 to 144 atoms): 81 to 517 s each on 16 vCPUs (AMD EPYC, Intel Xeon).", "r²SCAN relaxations of forms, paths and saddles in the DFT code, 5 runs (127 to 128 atoms): 152 to 631 s each on 8 vCPUs (AMD EPYC).", "PBEsol single point, with a search for lower electronic states, in the DFT code, 4 runs (127 to 128 atoms): 13 to 20 s each on one H200.", "RPBE single point, with a search for lower electronic states, in the DFT code, 4 runs (127 to 128 atoms): 18 to 21 s each on one H200.", "r²SCAN single point, with a search for lower electronic states, in the DFT code, 7 runs (127 to 128 atoms): 248 to 293 s each on 16 vCPUs (AMD EPYC)."]}